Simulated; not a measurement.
{"formula": "CdGa4As4S", "space_group": "R3m", "property": "surface energy and band edges", "of": {"face": "(1 1 -2 0)", "termination": "CdGa4As4S, with CdGa4As4S at 2.01 Å beneath it as cut"}, "method": {"name": "r²SCAN on a slab, with HSE06 for the band edges that are marked so", "program": "dft", "known_error": "In our tests on ten faces, ionisation energies were on average 0.4 eV off in HSE06 and 0.8 in r²SCAN, and up to 1.1 and 1.7 too low (MgO), and seven faces' affinities 0.3 and 0.4 eV off on average, and up to 0.9 and 1.2; the surface energy is untested."}, "notes": ["The cut breaks 6.9 Ga–As (2.45 to 2.46 Å) and 1.7 Cd–S (2.56 Å) bonds per nm², for the two new faces together.", "The slab is bare and stoichiometric. A learned potential (PET-OMat) chose its cut and starting positions, from which r²SCAN relaxed it, with its middle held. A reconstruction may have been missed."], "structure": {"cell": {"a": 4.02, "c": 49.762}, "sites": [["Cd", "3a", 0, 0, 0], ["Ga", "3a", 0, 0, 0.1997], ["Ga", "3a", 0, 0, 0.4016], ["Ga", "3a", 0, 0, 0.5984], ["Ga", "3a", 0, 0, 0.8006], ["As", "3a", 0, 0, 0.0521], ["As", "3a", 0, 0, 0.2492], ["As", "3a", 0, 0, 0.4512], ["As", "3a", 0, 0, 0.8502], ["S", "3a", 0, 0, 0.6447]], "relaxed_in": "r²SCAN", "starting_structure": "a calculated one from the Materials Project", "slab": {"atoms": 90, "thickness_A": 18.1, "surface_cell": {"a": 6.96, "b": 16.75, "gamma": 82.0}}}, "values": {"surface_energy_J_per_m2": 0.65, "ionisation_energy_eV": 5.17, "electron_affinity_eV": 4.3, "ionisation_energy_hse06_eV": 5.35, "electron_affinity_hse06_eV": 4.1, "gap_at_face_eV": 0.87, "tensile_surface_stress_averaged_over_directions_N_per_m": 0.5, "outer_atoms_move_out_from_slab_middle_A": {"Cd": -0.31, "As": 0.22, "Ga": -0.47, "S": 0.22}}, "ground_state": {"method": "r²SCAN", "program": "dft", "energy_above_hull_meV_per_atom": 7, "magnetic_order": "none"}, "notes_on_the_results": {"notes": ["The remaining notes are on the crystal's structure and ground state.", "At its size, the gap in r²SCAN is typically 20 to 40% too narrow, by our tests, and can be under half the real one."]}, "run_times": {"this_property": ["The learned potential PET-OMat, first guess at the structure, which DFT may not use (10 atoms): 10 s on 4 vCPUs (AMD EPYC).", "The learned potential PET-OMat, screening and relaxations of candidate slabs, 4 runs (at most 128 atoms): from 35 s (1 face) to 8.2 min (14 faces) on 16 vCPUs, summing to 11 min.", "r²SCAN relaxation in a fixed cell, 4 runs (cell with vacuum): from 85 s (60 atoms, 6 k-points, 5 steps) to 5.8 min (90 atoms, 6 k-points, 5 steps) on 16 vCPUs (AMD EPYC), summing to 14 min.", "r²SCAN single point, 17 runs: from 26 s (20 atoms, 80 k-points) to 9.1 min (100 atoms, 28 k-points, cell with vacuum) on 16 vCPUs (AMD EPYC), summing to 46 min.", "r²SCAN single point, 2 runs (10 atoms): 39 s (119 k-points) and 56 s (170 k-points) on 4 vCPUs (AMD EPYC).", "r²SCAN single point with band energies, 2 runs (90 atoms, cell with vacuum): 5.0 min (7 k-points, bands at 15 k-points) and 6.3 min (10 k-points, bands at 17 k-points) on 16 vCPUs (AMD EPYC).", "r²SCAN single point with band energies (10 atoms, 100 k-points, bands at 1 k-point): 14 s on 4 vCPUs (AMD EPYC).", "HSE06 single point (10 atoms, 100 k-points): 33 s on 16 vCPUs (AMD EPYC).", "HSE06 single point (60 atoms, 3 k-points, cell with vacuum): 74 min on 16 vCPUs (AMD EPYC).", "HSE06 single point (60 atoms, 4 k-points, cell with vacuum): 39 min on 32 vCPUs (AMD EPYC).", "Together these used 63 vCPU-hours.", "These runs were for 5 cuts of its faces together."]}}